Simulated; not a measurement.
{"material": "amorphous SiO₂/largely crystalline HfO₂ with an oxide layer of 75% Li and 25% Ta", "family": "dipole layers between amorphous silica and largely crystalline hafnia", "design": {"dopant": "Ta", "codopant": "Li", "share": 75}, "added_cations_1e14_per_cm2": {"Li": 5.44, "Ta": 1.81}, "method": "Learned potentials made this structure. NEP89 quenched the two films, and PET-MAD relaxed them, and then, with every mass set to 25 u, melted the middle of the stack at 5000 K, held it at 3200 K for 4.5 ps, cooled it to 1400 K in 9 ps and then to 100 K, and relaxed it. r²SCAN at 500 eV (PAW, Γ point, dipole correction) then relaxed it for up to 12 steps, towards 0.12 eV/Å. Atoms tagged 0 stayed where the potentials put them, and those tagged 2 moved as one body. The undoped stacks' and crystalline oxides' values were calculated beforehand in the DFT code, with the same PAW files. A threshold shift is the vacuum step of a blank, which is the same stack with a layer of HfO₂, less this stack's.", "check_against_measurements": "This method missed its check: for six elements, differences between mean shifts were 0.32 V off, where 0.25 was allowed and predicting no change gives 0.44. That supports a large change's direction, and not its size. The other quantities are unchecked. No measured shift was compared for Li.", "limits": "There is no silicon channel, gate metal or fixed charge, and the layer was put at the interface by hand. The potentials have no explicit long-range electrostatics. PET-MAD's energies favour large dipoles more than r²SCAN's do, so it probably exaggerates differences between layers. The slab's free faces can set its gap. The melt's height is fixed by an assumed volume for each oxide, which the added thickness mostly repeats.", "note": "This is one small glass. Its step scatters from glass to glass by 0.6 to 1.2 V, depending on the layer, so only the mean of many is a prediction. A state's shares are as the DFT code divides it among the atoms, and another division would give other shares.", "zero_of_the_shifts": "The blank only adds HfO₂ to HfO₂, which should shift nothing, yet its vacuum step lies 0.26 ± 0.05 V from that of the stack with no layer, for an unknown cause. So the zero of these shifts is unsure by about that much, and those from the blank were mostly more negative than the measured ones.", "threshold_shift_of_all_cells_V": {"mean": -0.899, "standard_error": 0.077, "cells": 127, "mean_from_the_stack_with_no_layer": -0.644}, "r2SCAN": {"vacuum_step_hafnia_less_silica_eV": 0.318, "slab_gap_eV": 3.751, "highest_filled_state_shares": {"O": 0.95, "Si": 0.0, "Hf": 0.05, "Li": 0.0, "Ta": 0.0}, "lowest_empty_state_shares": {"O": 0.66, "Si": 0.27, "Hf": 0.03, "Li": 0.02, "Ta": 0.02}, "threshold_shift_V": -1.114, "largest_force_left_eV_per_angstrom": 0.085, "dopants": {"Li": {"effective_coordination_number": 3.3, "oxygen_bond_angstrom": 1.966, "share_of_its_oxygens_on_Si": 0.44, "share_of_its_oxygens_on_Hf": 0.75}, "Ta": {"effective_coordination_number": 5.22, "oxygen_bond_angstrom": 1.969, "share_of_its_oxygens_on_Si": 0.09, "share_of_its_oxygens_on_Hf": 0.91}}, "Si_O_Si_bridges": 43, "oxygens_on_one_Si": 10, "O_O_bonds": 0}, "structure_from_the_learned_potentials": {"cell_angstrom": [10.5, 10.5, 28.0], "elements": "O Si O O Si O O O Si O O O Si Si O O Si O O Si Si Si O O O O O O O Si Si O O Si O Si Si O Si O O O O O O O Si O O Si O Si O Si O Si O O O Si O O O Si O O Si Si O O O O O O Hf O O Hf O Hf O Hf O O Hf O O O O O O Hf O O Hf Hf O O Hf O Hf O O O O O O Hf Hf Hf O Hf O Hf Hf O Hf O O O O Hf O O O Hf Hf O O Hf O O O Hf O O Hf O O O Hf O O O Li O O Ta Li Li O O O Li Li O O Ta O Li", "tags": "1110100111100111100000000110110111001101000010001111101001101001000010112221222212112121221121211111221121111122211211221122122112221211122212211111111111111111", "positions_angstrom": [[2.634, 7.074, 14.769], [8.619, 0.273, 11.665], [5.971, 6.16, 9.241], [5.727, 4.44, 7.38], [2.78, 8.148, 10.893], [9.86, 3.636, 5.98], [4.069, 10.345, 7.719], [7.548, 8.016, 10.65], [0.487, 1.924, 13.01], [6.851, 3.731, 9.693], [7.54, 7.259, 13.279], [3.89, 1.062, 5.376], [5.192, 7.603, 6.164], [6.027, 0.344, 15.8], [0.81, 4.972, 10.3], [3.22, 5.711, 9.196], [1.607, 6.035, 9.343], [2.062, 2.992, 5.729], [9.553, 6.292, 6.138], [6.739, 4.906, 8.538], [4.602, 10.347, 6.174], [10.162, 10.208, 6.606], [0.714, 2.523, 7.916], [4.682, 3.587, 5.292], [3.867, 2.398, 7.635], [7.822, 9.787, 12.653], [1.956, 1.385, 12.325], [0.279, 1.008, 5.809], [8.778, 2.086, 9.126], [8.479, 8.7, 9.494], [3.622, 2.554, 6.015], [1.53, 7.429, 10.193], [10.154, 7.621, 15.31], [7.085, 8.349, 12.233], [6.201, 0.14, 6.341], [4.479, 6.776, 9.008], [2.561, 6.213, 13.396], [0.718, 1.312, 10.228], [4.22, 1.172, 8.661], [3.337, 1.252, 9.983], [7.399, 4.626, 5.404], [4.439, 8.884, 5.466], [8.222, 4.952, 7.851], [5.248, 6.187, 5.37], [5.84, 1.402, 9.131], [1.017, 6.368, 7.846], [5.783, 4.693, 5.788], [9.318, 7.638, 8.474], [1.13, 5.777, 12.864], [0.153, 4.905, 11.847], [2.31, 9.671, 11.068], [2.09, 0.738, 10.836], [9.787, 0.933, 12.581], [8.778, 4.847, 6.305], [5.496, 8.659, 12.383], [7.301, 9.563, 6.844], [8.658, 9.953, 6.065], [0.301, 3.365, 12.374], [3.079, 7.441, 12.356], [10.303, 7.266, 7.23], [7.521, 1.441, 11.205], [10.142, 0.188, 8.16], [4.367, 7.405, 7.535], [7.211, 2.136, 9.72], [7.586, 9.566, 8.446], [0.325, 8.695, 6.576], [10.347, 1.604, 8.928], [0.586, 2.57, 6.301], [9.213, 5.448, 12.109], [6.732, 8.081, 6.441], [9.221, 9.866, 10.44], [4.141, 7.984, 10.041], [8.856, 9.484, 20.694], [5.356, 6.761, 20.893], [1.857, 8.235, 22.278], [7.138, 5.29, 19.14], [3.598, 1.84, 22.702], [0.103, 0.399, 21.172], [5.35, 4.232, 20.696], [0.103, 5.648, 21.179], [5.108, 0.571, 17.122], [5.359, 8.234, 22.283], [1.775, 0.27, 17.004], [4.416, 2.255, 13.222], [7.104, 0.397, 21.18], [3.543, 5.672, 18.918], [7.102, 1.837, 22.708], [3.364, 0.217, 19.075], [0.106, 9.53, 22.646], [1.854, 6.761, 20.891], [9.385, 2.401, 18.09], [8.767, 4.143, 18.62], [1.853, 1.511, 20.886], [7.274, 0.047, 19.032], [8.85, 2.984, 22.283], [1.927, 4.431, 18.537], [4.878, 10.446, 14.614], [4.464, 4.787, 16.36], [3.585, 6.694, 16.772], [2.543, 9.668, 13.989], [1.851, 2.983, 22.28], [7.11, 9.531, 22.656], [1.021, 1.715, 14.529], [5.504, 6.719, 17.702], [3.606, 7.091, 22.702], [2.949, 8.352, 17.669], [0.152, 0.147, 19.095], [3.385, 1.604, 17.556], [10.235, 6.736, 17.032], [3.11, 1.087, 14.145], [0.103, 1.836, 22.703], [3.604, 5.648, 21.177], [8.855, 6.761, 20.892], [4.66, 3.764, 14.559], [8.901, 9.66, 18.465], [8.853, 1.514, 20.89], [10.458, 1.688, 16.601], [7.358, 5.737, 15.514], [3.608, 9.533, 22.654], [0.108, 7.088, 22.707], [9.214, 4.95, 16.828], [6.793, 7.401, 16.361], [5.362, 9.482, 20.697], [5.354, 1.51, 20.893], [6.9, 3.577, 17.343], [8.857, 8.235, 22.28], [7.104, 5.646, 21.181], [0.358, 8.242, 18.301], [3.572, 2.327, 15.636], [3.604, 0.397, 21.176], [7.094, 4.279, 22.657], [1.86, 9.482, 20.693], [3.648, 5.047, 13.458], [5.35, 2.985, 22.282], [0.05, 5.225, 19.031], [6.946, 9.486, 15.905], [5.351, 4.686, 18.393], [8.845, 4.234, 20.699], [7.108, 7.087, 22.708], [1.851, 4.232, 20.697], [4.232, 8.616, 13.907], [0.096, 4.279, 22.653], [3.599, 4.282, 22.654], [3.872, 3.198, 18.594], [9.338, 6.776, 13.657], [4.949, 7.647, 15.446], [8.403, 7.811, 17.582], [1.771, 9.56, 18.541], [7.502, 5.406, 12.803], [6.368, 1.866, 13.304], [1.672, 5.833, 17.033], [6.693, 1.727, 15.277], [6.61, 3.898, 14.013], [8.867, 9.342, 15.342], [5.445, 10.081, 18.806], [1.542, 2.788, 17.493], [9.477, 10.476, 16.676], [7.72, 3.804, 15.652], [9.262, 2.818, 15.305], [1.278, 8.523, 14.887]]}, "structure_after_r2SCAN": {"cell_angstrom": [10.5, 10.5, 28.0], "elements": "O Si O O Si O O O Si O O O Si Si O O Si O O Si Si Si O O O O O O O Si Si O O Si O Si Si O Si O O O O O O O Si O O Si O Si O Si O Si O O O Si O O O Si O O Si Si O O O O O O Hf O O Hf O Hf O Hf O O Hf O O O O O O Hf O O Hf Hf O O Hf O Hf O O O O O O Hf Hf Hf O Hf O Hf Hf O Hf O O O O Hf O O O Hf Hf O O Hf O O O Hf O O Hf O O O Hf O O O Li O O Ta Li Li O O O Li Li O O Ta O Li", "tags": "1110100111100111100000000110110111001101000010001111101001101001000010112221222212112121221121211111221121111122211211221122122112221211122212211111111111111111", "positions_angstrom": [[2.908, 7.079, 14.623], [8.697, 0.337, 11.651], [5.977, 6.17, 9.23], [5.727, 4.44, 7.38], [2.771, 8.185, 10.81], [9.86, 3.636, 5.98], [4.069, 10.345, 7.719], [7.762, 7.959, 10.7], [0.562, 1.964, 13.071], [6.845, 3.729, 9.676], [7.802, 7.421, 13.435], [3.89, 1.062, 5.376], [5.192, 7.603, 6.164], [6.358, 0.26, 15.521], [0.836, 4.961, 10.28], [3.229, 5.713, 9.199], [1.615, 6.034, 9.336], [2.062, 2.992, 5.729], [9.553, 6.292, 6.138], [6.739, 4.906, 8.538], [4.602, 10.347, 6.174], [10.162, 10.208, 6.606], [0.714, 2.523, 7.916], [4.682, 3.587, 5.292], [3.867, 2.398, 7.635], [7.881, 9.852, 12.61], [1.999, 1.413, 12.282], [0.279, 1.008, 5.809], [8.773, 2.095, 9.073], [8.534, 8.728, 9.492], [3.622, 2.554, 6.015], [1.515, 7.446, 10.142], [10.507, 7.551, 15.063], [7.276, 8.355, 12.25], [6.201, 0.14, 6.341], [4.479, 6.776, 9.008], [2.689, 6.222, 13.268], [0.711, 1.344, 10.221], [4.22, 1.172, 8.661], [3.333, 1.279, 9.963], [7.399, 4.626, 5.404], [4.439, 8.884, 5.466], [8.222, 4.952, 7.851], [5.248, 6.187, 5.37], [5.847, 1.399, 9.124], [1.017, 6.368, 7.846], [5.783, 4.693, 5.788], [9.318, 7.638, 8.474], [1.215, 5.82, 12.812], [0.225, 4.909, 11.844], [2.272, 9.695, 10.968], [2.084, 0.77, 10.813], [9.872, 0.969, 12.572], [8.778, 4.847, 6.305], [5.673, 8.482, 12.24], [7.301, 9.563, 6.844], [8.658, 9.953, 6.065], [0.41, 3.392, 12.398], [3.148, 7.452, 12.219], [10.303, 7.266, 7.23], [7.579, 1.49, 11.19], [10.142, 0.188, 8.16], [4.367, 7.405, 7.535], [7.221, 2.143, 9.702], [7.586, 9.566, 8.446], [0.325, 8.695, 6.576], [10.347, 1.604, 8.928], [0.586, 2.57, 6.301], [9.284, 5.452, 12.104], [6.732, 8.081, 6.441], [9.254, 9.938, 10.401], [4.131, 8.043, 9.955], [9.283, 9.415, 20.382], [5.783, 6.692, 20.581], [2.284, 8.167, 21.966], [7.565, 5.218, 18.827], [4.025, 1.771, 22.39], [0.53, 0.33, 20.86], [5.776, 4.163, 20.384], [0.53, 5.579, 20.867], [5.494, 0.553, 16.857], [5.786, 8.166, 21.971], [2.186, 0.173, 16.698], [4.557, 2.189, 12.95], [7.531, 0.328, 20.868], [3.976, 5.635, 18.602], [7.529, 1.768, 22.396], [3.762, 0.138, 18.783], [0.533, 9.462, 22.334], [2.281, 6.692, 20.579], [9.618, 2.297, 17.797], [9.174, 4.089, 18.308], [2.28, 1.443, 20.574], [7.685, -0.072, 18.71], [9.277, 2.915, 21.971], [2.343, 4.363, 18.254], [5.136, 10.392, 14.392], [4.795, 4.715, 16.047], [3.987, 6.619, 16.551], [2.745, 9.648, 13.789], [2.278, 2.914, 21.968], [7.536, 9.462, 22.344], [1.289, 1.672, 14.493], [5.989, 6.579, 17.301], [4.033, 7.022, 22.39], [3.36, 8.297, 17.399], [0.549, 0.108, 18.743], [3.765, 1.55, 17.322], [10.621, 6.625, 16.758], [3.325, 1.045, 13.975], [0.53, 1.767, 22.392], [4.031, 5.579, 20.865], [9.282, 6.693, 20.58], [4.828, 3.747, 14.266], [9.28, 9.503, 18.166], [9.28, 1.445, 20.578], [10.818, 1.544, 16.464], [7.761, 5.508, 15.101], [4.035, 9.464, 22.342], [0.534, 7.02, 22.395], [9.617, 4.856, 16.519], [7.221, 7.268, 15.872], [5.788, 9.413, 20.385], [5.781, 1.441, 20.582], [7.238, 3.47, 17.049], [9.284, 8.166, 21.968], [7.53, 5.578, 20.869], [0.745, 8.155, 18.024], [3.863, 2.305, 15.414], [4.03, 0.329, 20.864], [7.521, 4.21, 22.345], [2.287, 9.414, 20.381], [3.742, 5.026, 13.208], [5.777, 2.916, 21.97], [0.46, 5.163, 18.728], [7.269, 9.411, 15.611], [5.785, 4.626, 18.094], [9.272, 4.165, 20.387], [7.535, 7.018, 22.396], [2.278, 4.163, 20.385], [4.42, 8.572, 13.755], [0.523, 4.21, 22.341], [4.026, 4.214, 22.342], [4.266, 3.162, 18.298], [9.643, 6.734, 13.57], [5.291, 7.543, 15.154], [8.756, 7.686, 17.215], [2.164, 9.483, 18.261], [7.669, 5.47, 13.07], [6.506, 1.871, 13.018], [2.074, 5.731, 16.752], [7.06, 1.62, 14.971], [6.76, 3.754, 13.739], [9.159, 9.311, 15.038], [5.869, 9.999, 18.488], [1.885, 2.665, 17.351], [9.86, 10.329, 16.384], [7.997, 3.558, 15.336], [9.594, 2.657, 14.995], [1.561, 8.594, 14.831]]}, "run_times": ["melt and quench of 2 cells with the learned potential PET-MAD, 64 runs (160 atoms): 2,686 to 5,239 s each on 4 vCPUs (AMD EPYC, Intel Xeon).", "r²SCAN relaxation, 127 runs (160 atoms): 99 to 911 s each on 16 vCPUs (AMD EPYC, Intel Xeon).", "HSE06 single point, 3 runs (160 atoms): 622 to 738 s each on 16 vCPUs (Intel Xeon)."]}